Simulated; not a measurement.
{"material": "amorphous SiO₂/largely crystalline HfO₂ with an oxide layer of 50% Sc and 50% V", "family": "dipole layers between amorphous silica and largely crystalline hafnia", "design": {"dopant": "Sc", "codopant": "V", "share": 50}, "added_cations_1e14_per_cm2": {"Sc": 3.63, "V": 3.63}, "method": "Learned potentials made this structure. NEP89 quenched the two films, and PET-MAD relaxed them, and then, with every mass set to 25 u, melted the middle of the stack at 5000 K, held it at 3200 K for 4.5 ps, cooled it to 1400 K in 9 ps and then to 100 K, and relaxed it. r²SCAN at 500 eV (PAW, Γ point, dipole correction) then relaxed it for up to 12 steps, towards 0.12 eV/Å. Atoms tagged 0 stayed where the potentials put them, and those tagged 2 moved as one body. The undoped stacks' and crystalline oxides' values were calculated beforehand in the DFT code, with the same PAW files. A threshold shift is the vacuum step of a blank, which is the same stack with a layer of HfO₂, less this stack's.", "check_against_measurements": "This method missed its check: for six elements, differences between mean shifts were 0.32 V off, where 0.25 was allowed and predicting no change gives 0.44. That supports a large change's direction, and not its size. The other quantities are unchecked. Measured with Sc alone, in other stacks: −0.05 V for a whole film of its oxide, with fixed charge taken out (Adachi et al., ECS Transactions 11(4), 157, 2007). No measured shift was compared for V.", "limits": "There is no silicon channel, gate metal or fixed charge, and the layer was put at the interface by hand. The potentials have no explicit long-range electrostatics. PET-MAD's energies favour large dipoles more than r²SCAN's do, so it probably exaggerates differences between layers. The slab's free faces can set its gap. The melt's height is fixed by an assumed volume for each oxide, which the added thickness mostly repeats.", "note": "This is one small glass. Its step scatters from glass to glass by 0.6 to 1.2 V, depending on the layer, so only the mean of many is a prediction. A state's shares are as the DFT code divides it among the atoms, and another division would give other shares.", "zero_of_the_shifts": "The blank only adds HfO₂ to HfO₂, which should shift nothing, yet its vacuum step lies 0.26 ± 0.05 V from that of the stack with no layer, for an unknown cause. So the zero of these shifts is unsure by about that much, and those from the blank were mostly more negative than the measured ones. This layer's mean shift is negative from the blank and positive from the stack with no layer, so the calculation doesn't show which way it moves a threshold.", "threshold_shift_of_all_cells_V": {"mean": -0.174, "standard_error": 0.071, "cells": 126, "mean_from_the_stack_with_no_layer": 0.092}, "r2SCAN": {"vacuum_step_hafnia_less_silica_eV": -1.206, "slab_gap_eV": 2.295, "highest_filled_state_shares": {"O": 0.92, "Si": 0.01, "Hf": 0.03, "Sc": 0.03, "V": 0.0}, "lowest_empty_state_shares": {"O": 0.27, "Si": 0.0, "Hf": 0.01, "Sc": 0.01, "V": 0.7}, "threshold_shift_V": -0.256, "largest_force_left_eV_per_angstrom": 0.106, "dopants": {"Sc": {"effective_coordination_number": 4.79, "oxygen_bond_angstrom": 2.059, "share_of_its_oxygens_on_Si": 0.12, "share_of_its_oxygens_on_Hf": 0.76}, "V": {"effective_coordination_number": 3.82, "oxygen_bond_angstrom": 1.72, "share_of_its_oxygens_on_Si": 0.27, "share_of_its_oxygens_on_Hf": 0.47}}, "Si_O_Si_bridges": 45, "oxygens_on_one_Si": 6, "O_O_bonds": 0}, "structure_from_the_learned_potentials": {"cell_angstrom": [10.5, 10.5, 29.0], "elements": "O Si O O O O O O O O O O O Si Si Si O O Si Si O O O O Si Si O Si Si O Si O Si O O O O Si O Si Si O O O Si O O O O O Si O O O O O O O Si O Si O Si O O Si Si Si Si O O O Hf O O Hf Hf O O O O O O O O O O O O Hf O O O Hf O Hf O O O O O O Hf O Hf O O Hf Hf Hf O O Hf O O O Hf Hf O O O O Hf O Hf Hf O Hf O Hf O Hf O O Hf Hf O O O Hf O O O Hf Sc O V O O O O O V V O O Sc O V O O O Sc O Sc O O O", "tags": "011001110001000011001101111100011001001110000010100101100001111000110011111211222221112122211112112122211122112122221122112121221122211222111212111111111111111111111111", "positions_angstrom": [[9.02, 7.674, 5.902], [8.073, 8.07, 12.001], [3.219, 7.514, 10.685], [6.569, 7.898, 8.512], [5.704, 0.952, 7.554], [0.227, 0.48, 14.005], [7.49, 6.544, 12.199], [2.576, 1.663, 9.628], [7.184, 9.766, 5.965], [5.627, 4.313, 5.336], [6.888, 3.154, 7.221], [1.776, 4.091, 10.632], [9.786, 10.264, 5.862], [10.114, 6.482, 6.24], [3.222, 9.884, 6.183], [6.782, 3.162, 5.593], [7.525, 8.564, 16.728], [0.023, 5.213, 15.272], [4.653, 4.762, 6.602], [9.652, 3.538, 5.877], [5.696, 6.078, 10.207], [1.786, 9.385, 9.572], [3.261, 10.345, 7.735], [5.753, 2.768, 9.612], [6.097, 5.797, 11.746], [1.976, 7.73, 9.657], [4.716, 9.457, 11.339], [10.404, 4.323, 13.87], [9.175, 4.836, 8.499], [6.327, 1.685, 5.102], [5.993, 0.391, 6.03], [6.88, 10.141, 9.873], [1.318, 1.628, 13.535], [0.166, 2.249, 5.735], [3.303, 5.57, 6.178], [0.163, 5.118, 12.454], [5.41, 5.811, 7.568], [2.508, 6.942, 6.595], [0.076, 8.172, 16.596], [5.466, 2.783, 11.218], [7.683, 8.894, 9.184], [2.224, 7.022, 8.187], [3.272, 8.268, 6.102], [9.987, 6.098, 7.832], [8.67, 9.215, 6.393], [1.891, 0.118, 5.561], [8.461, 8.166, 10.42], [4.352, 3.371, 7.439], [5.979, 1.314, 11.735], [10.084, 5.055, 5.43], [0.534, 0.724, 6.265], [9.834, 4.571, 9.954], [1.067, 7.062, 5.883], [1.472, 1.731, 11.924], [6.089, 4.161, 11.908], [8.748, 9.251, 8.014], [8.274, 3.358, 5.021], [9.363, 3.619, 7.46], [5.638, 2.512, 8.027], [3.881, 2.864, 11.525], [6.145, 10.243, 11.331], [2.359, 6.204, 14.317], [0.551, 5.169, 10.864], [4.597, 10.316, 5.462], [0.81, 0.624, 7.894], [6.348, 6.304, 8.768], [2.396, 2.628, 10.937], [4.079, 8.069, 11.913], [2.168, 0.381, 8.784], [7.698, 5.417, 8.763], [6.96, 9.238, 12.346], [0.881, 6.704, 10.38], [0.213, 7.718, 18.767], [9.057, 9.014, 18.598], [7.176, 8.918, 20.286], [2.006, 0.848, 23.546], [2.025, 10.406, 19.851], [1.924, 3.767, 18.323], [3.755, 7.247, 23.978], [3.755, 10.054, 23.919], [7.254, 10.056, 23.926], [7.257, 1.997, 23.977], [3.756, 4.804, 23.924], [9.174, 1.045, 18.044], [7.335, 3.684, 20.237], [3.853, 6.176, 19.569], [8.996, 4.851, 21.97], [1.732, 6.427, 18.06], [9.004, 7.572, 22.163], [9.005, 0.85, 23.549], [5.504, 10.099, 21.965], [5.406, 8.813, 18.259], [0.265, 6.241, 20.165], [5.6, 10.302, 19.759], [0.301, 9.008, 20.368], [2.006, 6.099, 23.551], [9.272, 8.586, 12.985], [8.162, 10.376, 15.061], [8.994, 10.1, 21.965], [1.895, 1.236, 18.294], [7.253, 4.807, 23.932], [5.504, 4.851, 21.97], [5.507, 0.849, 23.55], [5.872, 6.413, 17.568], [5.512, 4.861, 19.853], [3.769, 8.94, 20.25], [3.755, 1.995, 23.976], [0.256, 3.435, 22.451], [9.045, 0.012, 19.947], [1.947, 5.089, 19.812], [2.003, 4.846, 21.968], [0.253, 1.038, 20.198], [3.757, 8.685, 22.448], [2.006, 2.32, 22.159], [5.506, 7.572, 22.165], [2.003, 10.095, 21.963], [3.608, 7.819, 18.43], [8.993, 5.035, 19.815], [0.253, 10.054, 23.916], [0.256, 7.247, 23.976], [7.28, 1.004, 20.05], [3.392, 8.399, 13.36], [0.256, 8.684, 22.447], [3.174, 7.609, 16.214], [7.256, 3.44, 22.454], [6.088, 9.956, 16.187], [7.257, 7.248, 23.979], [3.756, 3.436, 22.45], [0.23, 3.745, 20.304], [7.351, 2.394, 18.313], [0.257, 1.996, 23.976], [9.004, 6.101, 23.554], [5.508, 2.322, 22.164], [3.928, 0.976, 19.769], [7.335, 7.702, 18.632], [5.507, 6.1, 23.554], [9.006, 2.324, 22.162], [0.254, 4.805, 23.922], [7.562, 5.985, 15.412], [3.519, 2.525, 18.466], [3.658, 3.732, 20.303], [2.006, 7.569, 22.161], [3.796, 2.473, 16.436], [7.255, 8.689, 22.451], [1.196, 6.619, 16.06], [5.525, 0.949, 14.845], [3.676, 7.128, 14.628], [6.217, 0.654, 17.825], [7.08, 6.16, 19.941], [9.012, 6.504, 18.345], [4.949, 6.744, 12.479], [3.975, 10.259, 16.385], [3.943, 1.134, 15.412], [6.124, 6.653, 15.864], [7.324, 2.894, 16.448], [5.462, 3.392, 18.488], [9.247, 9.673, 16.692], [8.632, 0.804, 12.433], [9.126, 10.328, 13.563], [2.723, 1.121, 14.145], [1.953, 8.953, 18.455], [8.944, 3.7, 14.067], [0.264, 2.417, 18.702], [1.006, 3.117, 14.044], [8.535, 4.248, 15.908], [5.531, 8.183, 15.18], [4.869, 5.774, 15.065], [9.097, 3.751, 18.199]]}, "structure_after_r2SCAN": {"cell_angstrom": [10.5, 10.5, 29.0], "elements": "O Si O O O O O O O O O O O Si Si Si O O Si Si O O O O Si Si O Si Si O Si O Si O O O O Si O Si Si O O O Si O O O O O Si O O O O O O O Si O Si O Si O O Si Si Si Si O O O Hf O O Hf Hf O O O O O O O O O O O O Hf O O O Hf O Hf O O O O O O Hf O Hf O O Hf Hf Hf O O Hf O O O Hf Hf O O O O Hf O Hf Hf O Hf O Hf O Hf O O Hf Hf O O O Hf O O O Hf Sc O V O O O O O V V O O Sc O V O O O Sc O Sc O O O", "tags": "011001110001000011001101111100011001001110000010100101100001111000110011111211222221112122211112112122211122112122221122112121221122211222111212111111111111111111111111", "positions_angstrom": [[9.02, 7.674, 5.902], [8.09, 8.088, 11.967], [3.245, 7.539, 10.63], [6.569, 7.898, 8.512], [5.704, 0.952, 7.554], [0.367, 0.493, 13.867], [7.498, 6.57, 12.191], [2.661, 1.679, 9.55], [7.184, 9.766, 5.965], [5.627, 4.313, 5.336], [6.888, 3.154, 7.221], [1.855, 4.127, 10.425], [9.786, 10.264, 5.862], [10.114, 6.482, 6.24], [3.222, 9.884, 6.183], [6.782, 3.162, 5.593], [7.781, 8.486, 16.428], [0.274, 5.169, 15.134], [4.653, 4.762, 6.602], [9.652, 3.538, 5.877], [5.696, 6.086, 10.204], [1.776, 9.403, 9.579], [3.261, 10.345, 7.735], [5.774, 2.8, 9.599], [6.116, 5.814, 11.735], [1.978, 7.748, 9.639], [4.753, 9.504, 11.232], [10.697, 4.223, 13.788], [9.175, 4.836, 8.499], [6.327, 1.685, 5.102], [5.993, 0.391, 6.03], [6.927, 10.178, 9.836], [1.501, 1.591, 13.392], [0.166, 2.249, 5.735], [3.303, 5.57, 6.178], [0.375, 5.031, 12.379], [5.41, 5.811, 7.568], [2.508, 6.942, 6.595], [0.335, 8.135, 16.326], [5.49, 2.813, 11.2], [7.682, 8.898, 9.17], [2.224, 7.022, 8.187], [3.272, 8.268, 6.102], [9.987, 6.098, 7.832], [8.67, 9.215, 6.393], [1.891, 0.118, 5.561], [8.458, 8.15, 10.386], [4.352, 3.371, 7.439], [6.01, 1.344, 11.7], [10.084, 5.055, 5.43], [0.534, 0.724, 6.265], [9.854, 4.577, 9.944], [1.067, 7.062, 5.883], [1.473, 1.808, 11.783], [6.107, 4.184, 11.903], [8.748, 9.251, 8.014], [8.274, 3.358, 5.021], [9.363, 3.619, 7.46], [5.638, 2.512, 8.027], [3.901, 2.9, 11.484], [6.186, 10.283, 11.285], [2.612, 6.101, 14.068], [0.626, 5.162, 10.781], [4.597, 10.316, 5.462], [0.81, 0.624, 7.894], [6.348, 6.304, 8.768], [2.447, 2.678, 10.82], [4.108, 8.14, 11.827], [2.168, 0.381, 8.784], [7.698, 5.417, 8.763], [6.976, 9.256, 12.296], [0.892, 6.724, 10.36], [0.458, 7.667, 18.485], [9.301, 8.951, 18.305], [7.418, 8.864, 19.97], [2.252, 0.805, 23.229], [2.274, 10.362, 19.536], [2.177, 3.714, 18.001], [4.0, 7.204, 23.66], [4.0, 10.011, 23.601], [7.499, 10.013, 23.609], [7.502, 1.954, 23.659], [4.001, 4.762, 23.606], [9.402, 0.984, 17.732], [7.584, 3.632, 19.915], [4.108, 6.124, 19.28], [9.241, 4.808, 21.653], [1.989, 6.378, 17.796], [9.25, 7.53, 21.845], [9.25, 0.808, 23.231], [5.749, 10.056, 21.647], [5.655, 8.753, 17.937], [0.511, 6.191, 19.875], [5.849, 10.247, 19.454], [0.543, 8.972, 20.057], [2.251, 6.056, 23.233], [9.33, 8.608, 12.89], [8.308, 10.414, 14.869], [9.24, 10.057, 21.647], [2.142, 1.176, 17.974], [7.499, 4.764, 23.614], [5.75, 4.808, 21.652], [5.752, 0.806, 23.233], [6.147, 6.317, 17.3], [5.756, 4.819, 19.541], [4.026, 8.894, 19.94], [4.001, 1.952, 23.659], [0.502, 3.392, 22.133], [9.287, -0.033, 19.637], [2.198, 5.027, 19.501], [2.248, 4.804, 21.651], [0.496, 0.995, 19.876], [4.003, 8.642, 22.13], [2.252, 2.277, 21.841], [5.751, 7.529, 21.848], [2.248, 10.052, 21.646], [3.854, 7.764, 18.148], [9.246, 4.978, 19.511], [0.499, 10.012, 23.599], [0.502, 7.204, 23.659], [7.521, 0.952, 19.763], [3.464, 8.447, 13.286], [0.501, 8.641, 22.129], [3.455, 7.501, 15.975], [7.501, 3.397, 22.136], [6.307, 9.86, 15.923], [7.502, 7.206, 23.661], [4.002, 3.393, 22.133], [0.477, 3.692, 19.98], [7.573, 2.343, 18.021], [0.503, 1.953, 23.658], [9.25, 6.058, 23.236], [5.753, 2.28, 21.847], [4.177, 0.921, 19.44], [7.587, 7.63, 18.335], [5.752, 6.057, 23.237], [9.251, 2.281, 21.845], [0.5, 4.762, 23.604], [7.834, 5.944, 15.116], [3.765, 2.47, 18.143], [3.894, 3.678, 19.986], [2.251, 7.526, 21.843], [4.028, 2.375, 16.11], [7.5, 8.646, 22.133], [1.475, 6.596, 15.806], [5.717, 0.809, 14.547], [3.926, 7.043, 14.371], [6.459, 0.597, 17.533], [7.34, 6.103, 19.655], [9.264, 6.438, 18.041], [4.961, 6.798, 12.43], [4.185, 10.164, 16.13], [4.14, 1.009, 15.119], [6.379, 6.562, 15.586], [7.48, 2.921, 16.191], [5.691, 3.332, 18.2], [9.486, 9.619, 16.418], [8.748, 0.785, 12.213], [9.262, 10.374, 13.387], [2.915, 0.959, 13.844], [2.205, 8.901, 18.158], [9.279, 3.517, 13.979], [0.512, 2.361, 18.371], [1.352, 3.071, 14.009], [8.777, 4.225, 15.745], [5.771, 8.087, 14.904], [5.136, 5.665, 14.798], [9.342, 3.686, 17.89]]}, "run_times": ["melt and quench of 2 cells with the learned potential PET-MAD, 64 runs (168 atoms): 1,994 to 5,073 s each on 4 vCPUs (AMD EPYC, Intel Xeon).", "r²SCAN relaxation, 128 runs (168 atoms): 128 to 999 s each on 16 vCPUs (AMD EPYC, Intel Xeon).", "HSE06 single point, 4 runs (168 atoms): 721 to 1,553 s each on 16 vCPUs (AMD EPYC, Intel Xeon)."]}